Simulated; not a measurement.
{"formula": "CaCu3MnRu3O12", "space_group": "R-3", "property": "Bader charges", "method": {"name": "r²SCAN+U (U = 3 eV on Cu and 1.7 eV on Mn), with Bader's analysis of the density", "program": "our DFT code", "known_error": "In our tests on over 100 crystals, our DFT code's and VASP's mean charges of an element differed by 0.01 e in the median, and by about 0.3 e at most, in perchlorates, where our DFT code's match a calculation with all the electrons."}, "notes": ["A Bader charge is not an oxidation state: in a salt it's usually smaller, and in an alloy it also counts how the atoms share the space.", "Our own script averages the atoms' charges, and gives any maximum of the density on a bond between two like atoms of a non-metal or metalloid to those atoms.", "Electrons between the atoms, as in an electride, count as an atom's unless the density has a maximum there.", "The remaining notes are on the crystal's structure and ground state.", "r²SCAN+U can choose the wrong magnetic order, or give one to a crystal that really has none."], "caution": "The crystal's structure or ground state is in some doubt; see the notes after the results.", "values": {"mean_charges_e": {"Ca": 1.62, "Cu": 1.21, "Mn": 1.82, "Ru": 1.94, "O": -1.07}, "mean_basin_volumes_Å3": {"Ca": 11.0, "Cu": 9.5, "Mn": 7.8, "Ru": 10.2, "O": 10.6}}, "structure": {"cell": {"a": 10.486, "c": 6.442}, "sites": [["Ca", "3a", 0, 0, 0], ["Cu", "9e", 0.5, 0, 0], ["Mn", "3b", 0, 0, 0.5], ["Ru", "9d", 0.5, 0, 0.5], ["O", "18f", 0.0165, 0.1643, 0.6818], ["O", "18f", 0.0442, 0.2611, 0.0874]], "relaxed_in": "r²SCAN+U (U = 3 eV on Cu and 1.7 eV on Mn)", "starting_structure": "a calculated one from the Materials Project"}, "ground_state": {"method": "r²SCAN+U", "program": "our DFT code", "energy_above_hull_meV_per_atom": 17, "magnetic_order": "ferrimagnetic", "kind_of_order_is_decided_in_this_method": false}, "notes_on_the_results": {"notes": ["The remaining notes are on the crystal's structure and ground state.", "The crystal comes out as a metal with its U, which suits insulators: a U favours moments, and an order of charges or orbitals that would open a gap can be missed.", "The ground state leaves out spin–orbit coupling, which is strong on Ru, and can change or remove the moments, and with them the order and any gap."]}, "run_times": {"this_property": ["Our DFT code, r²SCAN+U single point with Bader charges (20 atoms, 8×8×8 k-mesh, spin-polarised): 74 s on 16 vCPUs (Intel Xeon)."]}}